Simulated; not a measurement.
{"formula": "Li4PmHo3Te8", "space_group": "R-3m", "property": "relaxed structure and formation energy", "method": {"name": "r²SCAN+rVV10", "program": "our DFT code"}, "notes": ["A learned potential took the relaxation's first steps, and DFT finished it. No distortion of lower symmetry was looked for, except any that an order of spins or orbitals brings, so the crystal may be unstable against one.", "The values with spin–orbit coupling rest on a further run, with no atom moved. All the others leave it out. In our tests on six compounds, our DFT code and VASP differed by 0.01 eV per atom on average in the coupling's effect on the formation energy.", "The hull is built from a list of measured and predicted phases of these elements, in the same method. Most of those were relaxed by a learned potential and then loosely by DFT, which in a few left the potential's cell as it was.", "The density takes Pm's mass number as 145.", "A label such as Li1 counts that element's sites, in the structure's order.", "The formation energy is relative to bcc Li, double hcp Pm, hcp Ho (taken without spin, though weak 5d moments would lower that metal by about 20 meV per atom in r²SCAN with 4f frozen) and trigonal Te.", "Our list of phases has no other structure of this formula, so none was compared.", "Pm and Ho are calculated as trivalent, with their 4f electrons held in the core, so those moments and levels are left out. Their PAW files are pslibrary's, regenerated with an added f projector that was set by agreement with VASP.", "Holding 4f in the core leaves false steps in formation energy from one lanthanide to the next. The energy above the hull mostly cancels these steps. A frozen 4f shell overstates the lanthanides' contraction. In our r²SCAN tests against measured cells, insulators' volumes were typically 2% too large with Pr or Nd and 1 to 2% too small with Dy to Tm, against 0.5% too large with Y, La or Lu.", "Promethium has no stable isotope, so this crystal is radioactive.", "Without spin–orbit coupling, a narrow gap in r²SCAN+rVV10 of a compound of Sb, Te, Hg or Tl can be too wide as well as too narrow.", "With spin–orbit coupling a gap in r²SCAN+rVV10 is usually too narrow, so it needn't be nearer the real one than the gap without.", "Its values with spin–orbit coupling are our DFT code's without it, plus the changes that VASP finds in r²SCAN, since our DFT code can't add it with our PAW files that hold 4f electrons in the core."], "caution": "Some of these results are doubtful; see the notes after them.", "values": {"formation_energy_eV_per_atom": -1.519, "energy_above_hull_meV_per_atom": 0, "band_gap_eV": 1.18, "density_g_per_cm3": 6.15, "volume_Å3_per_atom": 28.47, "magnetic_order_without_4f_moments": "none", "formation_energy_with_spin_orbit_eV_per_atom": -1.505, "band_gap_with_spin_orbit_eV": 0.9, "dimensions_of_bonding": 3, "is_polar": false, "nearest_neighbours_Å": {"Li–Te": 2.99, "Ho–Te": 3.06, "Pm–Te": 3.12}, "neighbours": {"Li1": "6 Te at 2.99 Å [LiTe₆ octahedron]", "Li2": "6 Te (2 at 3.04 and 4 at 3.05 Å) [LiTe₆ octahedron]", "Pm": "6 Te at 3.12 Å [PmTe₆ octahedron]", "Ho": "6 Te at 3.06 Å [HoTe₆ octahedron]", "Te1": "3 Li at 3.04 Å and 3 Ho at 3.06 Å", "Te2": "3 Li (1 at 2.99 and 2 at 3.05 Å), 2 Ho at 3.06 Å and 1 Pm at 3.12 Å"}, "lowest_mixture_of_other_formulas": [{"formula": "LiHoTe2", "space_group": "R-3m", "share_of_atoms": 0.75, "formation_energy_eV_per_atom": -1.518, "structure_is_by_analogy": true}, {"formula": "Pm2Te3", "space_group": "Pnma", "share_of_atoms": 0.156, "formation_energy_eV_per_atom": -1.732, "structure_is_by_analogy": true}, {"formula": "Li2Te", "space_group": "Fm-3m", "share_of_atoms": 0.094, "formation_energy_eV_per_atom": -1.178, "structure_is_from": "the Materials Project"}], "energy_above_that_mixture_meV_per_atom": 0}, "structure": {"cell": {"a": 8.657, "c": 21.054}, "sites": [["Li", "3a", 0, 0, 0], ["Li", "9e", 0.5, 0, 0], ["Pm", "3b", 0, 0, 0.5], ["Ho", "9d", 0.5, 0, 0.5], ["Te", "6c", 0, 0, 0.2508], ["Te", "18h", 0.1634, 0.8366, 0.0813]], "relaxed_in": "r²SCAN+rVV10", "before_relaxation": {"source": "a calculated one from the Alexandria database", "space_group": "R-3m", "cell": {"a": 8.712, "c": 21.2}, "sites": [["Li", "3a", 0, 0, 0], ["Li", "9e", 0.5, 0, 0], ["Pm", "3b", 0, 0, 0.5], ["Ho", "9d", 0.5, 0, 0.5], ["Te", "6c", 0, 0, 0.2511], ["Te", "18h", 0.1636, 0.8364, 0.0811]]}}, "notes_on_the_results": {"notes": ["Through its 6 Te, Li1 shares edges with 6 Li and 6 Ho, and corners with 6 Pm. Through its 6 Te, Li2 shares edges with 6 Li, 2 Pm and 4 Ho, and corners with 6 Ho. Through its 6 Te, Pm shares edges with 6 Li and 6 Ho, and corners with 6 Li. Through its 6 Te, Ho shares edges with 6 Li, 2 Pm and 4 Ho, and corners with 6 Li.", "No moments survive from a start with parallel spins.", "Whether the band gap is direct is left open, since the calculated cell is nearly 4 copies of a smaller one, whose bands it folds together.", "In VASP's r²SCAN, the gap with spin–orbit coupling is 0.94 eV, against 1.22 eV without it. Its band edges weren't searched for again with spin–orbit coupling, so its gap with that may be too wide."], "on_the_method": {"known_error": "On compounds with a large volume per atom in our tests, it missed measured formation enthalpies by 0.06 eV per atom and volumes by 1.7% on average. Its competing phases and elements may have used any of our builds. Put on one zero, their energies agreed within 0.13 meV per atom in nine of ten, but about one magnetic run in fifty ended in another state."}}, "run_times": {"relaxation_and_ground_state": ["The learned potential PET-OMat, first guess at the structure, which DFT may not use (16 atoms): 9 s on 4 vCPUs (AMD EPYC).", "Our DFT code, r²SCAN+rVV10 single point, 2 runs (16 atoms): 25 s (108 k-points) and 37 s (3×3×3 k-mesh, spin-polarised) on 4 vCPUs (Intel Xeon).", "Our DFT code, r²SCAN+rVV10 relaxation (16 atoms, 3×3×3 k-mesh, 6 steps): 10 s on 16 vCPUs (Intel Xeon).", "Our DFT code, r²SCAN+rVV10 single point with band energies (16 atoms, 3×3×3 k-mesh, bands at 35 k-points): 10 s on 16 vCPUs (Intel Xeon).", "Our DFT code, r²SCAN+rVV10 single point with band energies (16 atoms, 3×3×3 k-mesh, bands at 3 k-points): 16 s on 4 vCPUs (Intel Xeon)."]}}